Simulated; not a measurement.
{"material": "amorphous Ga₅₉Sn₄₁ oxide", "nominal_atomic_percent": {"Ga": 21.81, "O": 63.03, "Sn": 15.16}, "how_its_cells_were_made": "The learned potential PET-MAD-S 1.6 cooled 6 melts of about 100 atoms (starting temperature 3300 to 3600 K) at 73 to 78 K/ps, with its pressure corrected to DFT's, to 45% of their starting temperature, and then to 300 K in a few ps. VASP, in r²SCAN+rVV10 without spin, then relaxed each glass's atoms and volume at 0 K. Springs kept the hot anions from pairing. So fast a quench leaves more disorder than a real glass has, and the composition may really crystallise or unmix.", "cell": "Number 5 of 6. One cell's values scatter about the glass's.", "atoms_in_the_cell": {"Ga": 22, "O": 63, "Sn": 15}, "structure": {"method": "A learned potential's quench, last relaxed in r²SCAN+rVV10 by our DFT code.", "cubic_cell_side_angstrom": 10.682, "positions_angstrom": {"Ga": [[7.48, 5.25, 0.88], [0.34, 5.02, 1.52], [7.48, 2.68, 7.79], [9.49, 0.18, 3.36], [1.0, 9.57, 9.27], [5.93, 10.34, 10.59], [1.73, 9.72, 3.78], [8.43, 5.74, 3.83], [3.0, 4.12, 7.45], [3.35, 4.83, 3.86], [5.53, 6.68, 3.34], [4.17, 5.59, 0.61], [5.5, 3.01, 10.64], [3.03, 10.45, 0.81], [10.36, 1.54, 8.21], [2.23, 2.91, 10.35], [3.39, 7.86, 5.71], [1.4, 0.27, 6.29], [6.32, 8.68, 7.37], [7.69, 8.42, 1.45], [6.76, 0.67, 5.63], [6.35, 4.1, 5.11]], "O": [[3.1, 2.67, 8.67], [4.12, 5.94, 2.37], [4.12, 5.38, 8.12], [9.26, 3.86, 7.33], [6.64, 3.56, 9.27], [0.09, 4.65, 5.28], [5.81, 0.36, 1.84], [3.23, 10.02, 2.65], [3.17, 0.89, 6.62], [8.71, 1.8, 9.07], [6.96, 9.48, 5.82], [3.9, 3.79, 0.28], [0.53, 10.63, 2.47], [7.44, 9.36, 10.55], [0.42, 1.96, 6.57], [9.94, 6.0, 2.9], [6.88, 7.1, 8.35], [5.92, 5.65, 10.57], [5.49, 9.81, 8.64], [8.49, 8.91, 7.68], [5.02, 0.23, 4.8], [3.39, 3.64, 5.74], [0.49, 2.07, 9.79], [9.11, 9.08, 2.39], [5.14, 5.33, 4.59], [1.46, 5.12, 7.88], [4.45, 8.03, 7.23], [10.03, 6.5, 8.78], [9.09, 4.43, 0.48], [8.28, 6.98, 0.45], [7.9, 7.01, 5.02], [3.3, 6.82, 10.24], [8.12, 3.99, 4.42], [1.82, 8.03, 8.55], [1.44, 4.59, 10.61], [10.2, 1.93, 3.83], [2.45, 1.51, 0.98], [1.68, 9.33, 0.35], [8.2, 1.73, 6.28], [6.2, 8.27, 2.44], [2.59, 6.3, 5.13], [1.96, 0.89, 4.44], [0.26, 3.11, 1.61], [6.6, 3.35, 1.39], [0.38, 10.51, 7.84], [4.43, 9.3, 0.3], [1.66, 5.05, 2.96], [6.66, 4.26, 6.88], [5.21, 1.29, 10.07], [5.89, 1.54, 7.18], [10.08, 9.06, 10.17], [7.07, 5.82, 2.6], [8.63, 1.33, 1.56], [1.09, 8.09, 3.15], [2.11, 9.24, 5.56], [2.91, 10.4, 9.14], [10.49, 7.19, 5.91], [3.15, 2.91, 3.29], [4.63, 8.07, 4.35], [10.06, 9.98, 4.96], [0.5, 6.77, 0.69], [7.68, 0.51, 3.9], [5.83, 2.52, 4.3]], "Sn": [[3.8, 1.86, 4.92], [4.27, 0.99, 8.26], [1.37, 1.95, 2.76], [9.65, 2.93, 5.46], [6.95, 1.85, 2.62], [8.62, 7.91, 9.37], [0.79, 6.36, 4.22], [10.34, 5.49, 7.08], [5.09, 9.7, 3.25], [3.77, 8.5, 9.14], [1.38, 6.32, 9.59], [0.15, 8.62, 1.41], [6.0, 5.32, 8.48], [9.51, 2.51, 0.22], [8.92, 8.58, 5.74]]}}, "density": {"method": "The volume that VASP's r²SCAN+rVV10 gave after the learned potential's quench.", "known_error": "It was 4% from the measured density (root mean square) in 45 oxide glasses and dense films.", "g_per_cm3": 5.89}, "thermal_conductivity": {"method": "Calculated by the harmonic theory of Allen and Feldman, in r²SCAN+rVV10 without spin, by our plane-wave PAW DFT code. That relaxed the cell's atoms again at its volume, to 0.003 eV/Å, and found its force constants by perturbation theory, at 500 eV and Γ. They were interpolated to 4×4×4 wavevectors, with the long-ranged forces of the Born charges. A mode's diffusivity sums its couplings to the others by the heat flux, and we gave that sum's delta function a Gaussian's standard deviation of 1.1 meV, which is four spacings of the lower half of the modes. The modes have Bose–Einstein statistics, and the structure is frozen at every temperature. Anharmonicity, the long free paths of sound waves, any electrons' heat and a film's interfaces are left out.", "known_error": "It usually reads low, and it failed its check on films. For about 55 bulk oxide glasses at room temperature, it gave a median 0.8 of the measured value, and 0.65 to 1.1 for eight in ten. About a quarter of those were measured as diffusivities, which we multiplied by our own heat capacities. For 19 oxide and nitride films the median was 0.8 too, but that range was 0.5 to 1.6, and it predicted the changes between one laboratory's films no better than assuming none. In–Zn and In–Ga–Zn oxides read 0.45 to 0.75, and no oxide of Hf or Zr could be checked. Other temperatures are nearly unchecked, and the cold values can be much lower still, as Si₃N₄'s was at 100 K.", "at_300_k_w_per_m_k": 0.864, "along_x_y_and_z_at_300_k_w_per_m_k": [0.876, 0.801, 0.915], "by_temperature_w_per_m_k": {"100 K": 0.466, "150 K": 0.626, "200 K": 0.735, "250 K": 0.811, "300 K": 0.864, "400 K": 0.931, "500 K": 0.968, "600 K": 0.99}}, "dielectric_response": {"method": "Perturbation theory in r²SCAN+rVV10 by our DFT code, on a shifted 2×2×2 mesh, with the ions' part from the harmonic modes at Γ. One soft mode can dominate that part in a cell.", "known_error": "These weren't themselves checked against measurements. In 356 oxide cells both constants were a median 2% above those of a method in VASP, whose static constant erred by about 25% against measured oxides. That one was 1.6 to 1.8 times too high for five of nine films with much La or Zr, and only 0.4 to 0.6 of the four highest measured constants, those of Nb₂O₅, SrTa₂O₆, LaLuO₃ and a bismuth borate.", "electronic_dielectric_constant": 3.89, "static_dielectric_constant": 11.9, "mean_born_charges_e": {"Ga": 3.09, "O": -2.03, "Sn": 3.97}}, "run_times": ["r²SCAN+rVV10 relaxation, perturbation theory with a field and Allen–Feldman sums in our DFT code (100 atoms): 653 s on 16 vCPUs (AMD EPYC)."]}